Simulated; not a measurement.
{"formula": "BaGeSi3O9", "space_group": "P-6c2", "property": "piezoelectric response", "method": {"name": "r²SCAN, from the Berry phases and stresses of strained cells, the Born charges and the vibrations at Γ, at 0 K", "program": "dft", "known_error": "In our tests of r²SCAN on three crystals like wurtzite, d₃₃ was 2 to 20% from the measured one, and a soft crystal's coefficients, or those whose electrons' and atoms' parts largely cancel, can be much further off."}, "notes": ["The coefficients are the independent ones of one domain, in Voigt's notation, with x along a and y in the plane of a and b. e is for a held strain, and d for a free crystal.", "The remaining notes are on the crystal's structure and ground state.", "The gap in r²SCAN is typically 20 to 30% too narrow, by our tests."], "caution": "Some of these results are doubtful; see the notes after them.", "structure": {"cell": {"a": 6.599, "c": 9.572}, "sites": [["Ba", "2a", 0, 0, 0], ["Ge", "2c", "1/3", "2/3", 0], ["Si", "6k", 0.4529, 0.039, 0.25], ["O", "6k", 0.4075, 0.2635, 0.25], ["O", "12l", 0.1013, 0.4281, 0.1097]], "relaxed_in": "r²SCAN", "starting_structure": "a calculated one from the Materials Cloud three-dimensional crystals database, as copied in the data set Massive Atomic Diversity"}, "values": {"largest_longitudinal_e_C_per_m2": 0.06, "largest_longitudinal_d_pC_per_N": 0.4, "largest_shear_d_pC_per_N": 0.8, "size_of_hydrostatic_d_pC_per_N": 0.0, "largest_longitudinal_g_mV_m_per_N": 6.2, "largest_thickness_coupling_k2_percent": 0.0, "largest_shear_thickness_coupling_k2_percent": 0.1, "largest_clamped_film_e31f_C_per_m2": 0.08, "largest_harvesting_figure_GPa": 0.1, "e_C_per_m2": {"e22": 0.06}, "d_pC_per_N": {"d22": 0.4}, "elastic_constants_GPa": {"C11": 223, "C12": 78.0, "C13": 91.4, "C33": 261, "C44": 65.8}}, "ground_state": {"method": "r²SCAN", "program": "dft", "energy_above_hull_meV_per_atom": 0, "magnetic_order": "none"}, "notes_on_the_results": {"notes": ["The longitudinal e is largest in size along the lattice's [1 −1 0], at +0.06 C/m². Of that, +0.04 comes from the electrons with the atoms held, and +0.02 from the atoms' shifts.", "A plate's most nearly longitudinal thickness vibration has a coupling k² of under 0.1%, however the plate is cut. A shear thickness vibration's k² is up to 0.1%, with the normal along a.", "In a film that its substrate holds in the plane, the transverse coefficient e₃₁,f, which is the charge on its faces for a stretch in the plane, is up to 0.08 C/m² in size, with the film's normal along the lattice's [1 −1 0]. The harvesting figure e₃₁,f²/ε is up to 0.1 GPa, with the normal along the lattice's [1 −1 0], where the film's relative permittivity is 7.6.", "In size, the largest longitudinal d is 0.4 pC/N, along the lattice's [1 −1 0]. The largest voltage coefficient g of a plate with electrodes on its faces, which is d over the free crystal's permittivity, both along its normal, is 6.2 mV m/N, along the lattice's [1 −1 0]. The largest shear coefficient of any cut is 0.8 pC/N in size, with the field along a, and the shear in a plane that contains the field. The crystal isn't polar, so an equal pressure on all sides gives no polarisation.", "No total e here reaches 0.1 C/m², and two programs' values can differ by 0.02 C/m², so e and the figures that follow from it are rough."]}, "run_times": {"this_property": ["r²SCAN DFPT Γ-point phonons, permittivity and Born charges with their ground state (28 atoms, 48 k-points): 8.5 min on 16 vCPUs (Intel Xeon 6975P-C).", "r²SCAN single point with Berry-phase polarisation, 5 runs (28 atoms, 48 k-points): 34 to 75 s each on 4 vCPUs, summing to 4.2 min.", "Together these used 2.5 vCPU-hours."]}}